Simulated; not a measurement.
{"formula": "BaCuSF", "space_group": "P4/nmm", "property": "band gap", "method": {"name": "HSE06, without phonons or spin–orbit coupling, but for the values that name the coupling", "program": "dft", "known_error": "In our tests on 80 compounds of Cu or Ag, HSE06 missed the measured gap by 0.35 eV on average, and was usually too narrow."}, "structure": {"origin_choice": 2, "cell": {"a": 4.091, "c": 9.074}, "sites": [["Ba", "2c", 0.25, 0.25, 0.3209], ["Cu", "2a", 0.75, 0.25, 0], ["S", "2c", 0.25, 0.25, 0.8568], ["F", "2b", 0.75, 0.25, 0.5]], "relaxed_in": "r²SCAN", "starting_structure": "a calculated one from the Materials Project"}, "values": {"band_gap_eV": 2.76, "gap_type": "direct", "valence_top_at": "Γ", "conduction_bottom_at": "Γ", "least_direct_gap_eV": 2.76, "band_gap_with_spin_orbit_eV": 2.74}, "measured": ["The measured optical gap is 3.2 eV, at about 300 K, taken here to be of the form with space group P4/nmm (quoted by Woods-Robinson et al., arXiv:1910.08153, 2019).", "A measured optical gap includes the effect of vibrations, which usually narrow it, by as much as 1 eV in the widest gaps. The exciton's binding lowers it too, and only some calculations include that. It can lie above a calculated one where the gap is indirect or forbidden, or where it is read from a Tauc plot, which depends on the kind of transition that is assumed.", "Measured: band gap 3.2 eV (P4/nmm, 298 K, bulk, undoped).", "Measured: band gap 3.2 eV (optical measurement).", "Measured: band gap 3.2 eV (298 K, bulk sample, undoped)."], "ground_state": {"method": "r²SCAN", "program": "dft", "energy_above_hull_meV_per_atom": 0, "band_gap_eV": 1.86, "magnetic_order": "none"}, "notes_on_the_results": {"notes": ["The gap with spin–orbit coupling is HSE06's, less the 0.02 eV that the coupling takes from the gap in r²SCAN on this structure."]}, "run_times": {"this_property": ["HSE06 single point (8 atoms, 64 k-points): 13 s on 16 vCPUs (AMD EPYC).", "r²SCAN+SOC single point with band energies (8 atoms, 64 k-points, with a search for the band edges): 43 s on 16 vCPUs (AMD EPYC).", "Together these used 15 vCPU-minutes.", "Of these, the runs added for a study of the band edges with spin–orbit coupling used 11 vCPU-minutes."]}}